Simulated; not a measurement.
{"formula": "SrMn2CrF8", "space_group": "Cmmm", "property": "altermagnetism and spin splitting", "method": {"name": "r²SCAN+U (U = 1.7 eV on Mn and 1 eV on Cr)", "program": "dft", "known_error": "Its classing of a given order agreed with a second analysis for all 137 antiferromagnets in our tests, so it is as sure as the calculated order and structure."}, "notes": ["These values belong to the calculated collinear order, which may well not be the real one, and another order would have others.", "The remaining notes are on the crystal's structure and ground state.", "In our tests on five chlorides and bromides, the gap in r²SCAN with a U was up to 1.5 eV too narrow. We have tested no fluoride, whose gap may be several eV too narrow.", "r²SCAN+U can choose the wrong magnetic order, or give one to a crystal that really has none."], "values": {"is_altermagnet": false, "largest_spin_moment_within_a_sphere_μB": 4.26}, "structure": {"cell": {"a": 7.025, "b": 7.389, "c": 6.79}, "sites": [["Sr", "2a", 0, 0, 0], ["Mn", "4l", 0, 0.5, 0.2631], ["Cr", "2d", 0, 0, 0.5], ["F", "4i", 0, 0.327, 0], ["F", "4j", 0, 0.3159, 0.5], ["F", "8o", 0.1983, 0, 0.2843]], "relaxed_in": "r²SCAN+U (U = 1.7 eV on Mn and 1 eV on Cr)", "starting_structure": "a calculated one from the Alexandria database"}, "ground_state": {"method": "r²SCAN+U", "program": "dft", "energy_above_hull_meV_per_atom": 78, "magnetic_order": "antiferromagnetic"}, "notes_on_the_results": {"notes": ["In the calculated order, spins are parallel out to 3.22 Å, and opposed in all of the Mn–Mn pairs at 3.57 Å and in all of the Cr–Mn pairs at 3.86 Å. The real crystal's pattern can be another.", "It isn't an altermagnet, since a translation takes one spin's atoms to the other's, which makes the two spins' bands the same at every k-point. None of the orders that were searched is one."]}}